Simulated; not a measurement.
{"series": "Core levels after adsorption of MoF6 on hydroxylated HfO₂", "what_changes": "its form and face", "about": "These values are gathered from the members' own records, and the series may have further members that aren't given here. A pair of members is compared in the methods that have both. The methods disagree on it if two put it in opposite orders, each by more than any stated margin, and it's otherwise too close to tell if one is within that margin. Signs are counted likewise. A percentage is null where the mean size is within the margin. Agreement between methods doesn't show that they're right.", "quantities": [{"quantity": "Mo 3d5/2 binding energy from the clean face's vacuum level, in eV", "methods_and_checks": ["Plane-wave PAW DFT in VASP 6.6.1, as the difference of total energies with and without a core hole, corrected on a surface for the hole's periodic images. Each functional takes the same structure, which r²SCAN+rVV10 in our DFT code relaxed, mostly from a learned potential's proposal. Each element's binding energies are tied to one measured line, so the functionals' agreement on their size shows little, and it's their changes between members that test them. The runs have a frozen core, and on our test molecules r²SCAN's 2p shifts of Al, Si, P and S were on average 6 to 7% larger than all-electron PySCF's, by up to 0.6 eV, and some metals' were off by as large a share or more. A small shift whose initial- and final-state parts nearly cancel can be off by a larger one. A member with unlike atoms of an element gives the sort that its note names. Unless the quantity names an element, that atom can be of another element from one member to the next, as the one that binds comes first. Outside metals each face has its own zero, its vacuum level, so a change of binding energy between faces includes that of their potentials, and spectra wouldn't show it as it stands. Members can differ in their site and coverage, and their own records have the known errors."], "members": [{"member": "hydroxylated monoclinic HfO₂(-111), with 2.3 terminal OH and 2.3 bridging OH per nm²", "note": "3d5/2 of Mo in MoF6, bonded to 6 F, and to 2 O of the surface; its own record has a doubt; its sort is unchecked against measurements. Its energy was slow to settle, probably as electrons drifted into a level that the hole pulls down, so every functional's value may include some or all of that transfer. Its values, but for PBEsol's, are from a second start, which stops sooner, with less transfer of electrons, and where a transfer is real the first may be the better.", "r²SCAN": 239.68, "HSE06": 240.79, "PBEsol": 239.0}, {"member": "hydroxylated monoclinic HfO₂(001), with 7.6 bridging OH per nm²", "note": "3d5/2 of Mo in MoF6, bonded to 6 F, and to O of the surface; its own record has a doubt; its sort is unchecked against measurements. Its energy was slow to settle, probably as electrons drifted into a level that the hole pulls down, so every functional's value may include some or all of that transfer. Its values, but for PBEsol's, are from a second start, which stops sooner, with less transfer of electrons, and where a transfer is real the first may be the better.", "HSE06": 241.0, "PBEsol": 239.15}, {"member": "amorphous HfO₂ with 6.7 OH per nm²", "note": "3d5/2 of Mo in MoF6, bonded to 6 F, and to O of the surface; its own record has a doubt; its sort is unchecked against measurements. Its energy was slow to settle, probably as electrons drifted into a level that the hole pulls down, so every functional's value may include some or all of that transfer. Its values, but for PBEsol's, are from a second start, which stops sooner, with less transfer of electrons, and where a transfer is real the first may be the better.", "HSE06": 240.37, "PBEsol": 238.57}]}, {"quantity": "shift from free MoF6's Mo bonded to 6 F, in eV", "methods_and_checks": ["Plane-wave PAW DFT in VASP 6.6.1, as the difference of total energies with and without a core hole, corrected on a surface for the hole's periodic images. Each functional takes the same structure, which r²SCAN+rVV10 in our DFT code relaxed, mostly from a learned potential's proposal. Each element's binding energies are tied to one measured line, so the functionals' agreement on their size shows little, and it's their changes between members that test them. The runs have a frozen core, and on our test molecules r²SCAN's 2p shifts of Al, Si, P and S were on average 6 to 7% larger than all-electron PySCF's, by up to 0.6 eV, and some metals' were off by as large a share or more. A small shift whose initial- and final-state parts nearly cancel can be off by a larger one. A member with unlike atoms of an element gives the sort that its note names. Unless the quantity names an element, that atom can be of another element from one member to the next, as the one that binds comes first. Outside metals each face has its own zero, its vacuum level, so a change of binding energy between faces includes that of their potentials, and spectra wouldn't show it as it stands. Members can differ in their site and coverage, and their own records have the known errors."], "members": [{"member": "hydroxylated monoclinic HfO₂(-111), with 2.3 terminal OH and 2.3 bridging OH per nm²", "note": "3d5/2 of Mo in MoF6, bonded to 6 F, and to 2 O of the surface; counted from free MoF6's Mo bonded to 6 F; its own record has a doubt; its sort is unchecked against measurements. Its energy was slow to settle, probably as electrons drifted into a level that the hole pulls down, so every functional's value may include some or all of that transfer. Its values, but for PBEsol's, are from a second start, which stops sooner, with less transfer of electrons, and where a transfer is real the first may be the better.", "r²SCAN": -3.99, "HSE06": -4.03, "PBEsol": -3.91}, {"member": "hydroxylated monoclinic HfO₂(001), with 7.6 bridging OH per nm²", "note": "3d5/2 of Mo in MoF6, bonded to 6 F, and to O of the surface; counted from free MoF6's Mo bonded to 6 F; its own record has a doubt; its sort is unchecked against measurements. Its energy was slow to settle, probably as electrons drifted into a level that the hole pulls down, so every functional's value may include some or all of that transfer. Its values, but for PBEsol's, are from a second start, which stops sooner, with less transfer of electrons, and where a transfer is real the first may be the better.", "HSE06": -3.83, "PBEsol": -3.76}, {"member": "amorphous HfO₂ with 6.7 OH per nm²", "note": "3d5/2 of Mo in MoF6, bonded to 6 F, and to O of the surface; counted from free MoF6's Mo bonded to 6 F; its own record has a doubt; its sort is unchecked against measurements. Its energy was slow to settle, probably as electrons drifted into a level that the hole pulls down, so every functional's value may include some or all of that transfer. Its values, but for PBEsol's, are from a second start, which stops sooner, with less transfer of electrons, and where a transfer is real the first may be the better.", "r²SCAN": -4.38, "HSE06": -4.46, "PBEsol": -4.34}]}, {"quantity": "F 1s binding energy from the clean face's vacuum level, in eV", "methods_and_checks": ["Plane-wave PAW DFT in VASP 6.6.1, as the difference of total energies with and without a core hole, corrected on a surface for the hole's periodic images. Each functional takes the same structure, which r²SCAN+rVV10 in our DFT code relaxed, mostly from a learned potential's proposal. Each element's binding energies are tied to one measured line, so the functionals' agreement on their size shows little, and it's their changes between members that test them. The runs have a frozen core, and on our test molecules r²SCAN's 2p shifts of Al, Si, P and S were on average 6 to 7% larger than all-electron PySCF's, by up to 0.6 eV, and some metals' were off by as large a share or more. A small shift whose initial- and final-state parts nearly cancel can be off by a larger one. A member with unlike atoms of an element gives the sort that its note names. Unless the quantity names an element, that atom can be of another element from one member to the next, as the one that binds comes first. Outside metals each face has its own zero, its vacuum level, so a change of binding energy between faces includes that of their potentials, and spectra wouldn't show it as it stands. Members can differ in their site and coverage, and their own records have the known errors."], "members": [{"member": "hydroxylated monoclinic HfO₂(-111), with 2.3 terminal OH and 2.3 bridging OH per nm²", "note": "1s of F in MoF6, bonded to Mo, and to Hf of the surface; its own record has a doubt; its sort is unchecked against measurements", "r²SCAN": 690.0, "HSE06": 690.01, "PBEsol": 689.99}, {"member": "hydroxylated monoclinic HfO₂(001), with 7.6 bridging OH per nm²", "note": "1s of F in MoF6, bonded to Mo, and to Hf of the surface; its sort is unchecked against measurements", "r²SCAN": 690.04, "HSE06": 690.07, "PBEsol": 689.99}, {"member": "amorphous HfO₂ with 6.7 OH per nm²", "note": "1s of F in MoF6, bonded to Mo, and to Hf of the surface; its sort is unchecked against measurements", "r²SCAN": 689.55, "HSE06": 689.57, "PBEsol": 689.48}], "agreement": {"margin": 0.1, "all methods": {"on_each_member's_sign": {"agree": 3, "disagree": 0}, "on_each_pair's_order": {"agree": 2, "disagree": 0, "too_close_to_tell": 1}}, "HSE06 against r²SCAN": {"on_each_member's_sign": {"agree": 3, "disagree": 0}, "on_each_pair's_order": {"agree": 2, "disagree": 0, "too_close_to_tell": 1}, "mean_difference": 0.02, "mean_absolute_difference_as_percent_of_the_mean_size": 0.0, "mean_absolute_difference_in_changes_between_members_as_percent_of_their_mean_size": 4.1}, "PBEsol against r²SCAN": {"on_each_member's_sign": {"agree": 3, "disagree": 0}, "on_each_pair's_order": {"agree": 2, "disagree": 0, "too_close_to_tell": 1}, "mean_difference": -0.0433, "mean_absolute_difference_as_percent_of_the_mean_size": 0.0, "mean_absolute_difference_in_changes_between_members_as_percent_of_their_mean_size": 12.2}}}, {"quantity": "shift from free MoF6's F bonded to Mo, in eV", "methods_and_checks": ["Plane-wave PAW DFT in VASP 6.6.1, as the difference of total energies with and without a core hole, corrected on a surface for the hole's periodic images. Each functional takes the same structure, which r²SCAN+rVV10 in our DFT code relaxed, mostly from a learned potential's proposal. Each element's binding energies are tied to one measured line, so the functionals' agreement on their size shows little, and it's their changes between members that test them. The runs have a frozen core, and on our test molecules r²SCAN's 2p shifts of Al, Si, P and S were on average 6 to 7% larger than all-electron PySCF's, by up to 0.6 eV, and some metals' were off by as large a share or more. A small shift whose initial- and final-state parts nearly cancel can be off by a larger one. A member with unlike atoms of an element gives the sort that its note names. Unless the quantity names an element, that atom can be of another element from one member to the next, as the one that binds comes first. Outside metals each face has its own zero, its vacuum level, so a change of binding energy between faces includes that of their potentials, and spectra wouldn't show it as it stands. Members can differ in their site and coverage, and their own records have the known errors."], "members": [{"member": "hydroxylated monoclinic HfO₂(-111), with 2.3 terminal OH and 2.3 bridging OH per nm²", "note": "1s of F in MoF6, bonded to Mo, and to Hf of the surface; counted from free MoF6's F bonded to Mo; its own record has a doubt; its sort is unchecked against measurements", "r²SCAN": -3.15, "HSE06": -3.2, "PBEsol": -3.11}, {"member": "hydroxylated monoclinic HfO₂(001), with 7.6 bridging OH per nm²", "note": "1s of F in MoF6, bonded to Mo, and to Hf of the surface; counted from free MoF6's F bonded to Mo; its sort is unchecked against measurements", "r²SCAN": -3.11, "HSE06": -3.14, "PBEsol": -3.11}, {"member": "amorphous HfO₂ with 6.7 OH per nm²", "note": "1s of F in MoF6, bonded to Mo, and to Hf of the surface; counted from free MoF6's F bonded to Mo; its sort is unchecked against measurements", "r²SCAN": -3.59, "HSE06": -3.64, "PBEsol": -3.61}], "agreement": {"margin": 0.1, "all methods": {"on_each_member's_sign": {"agree": 3, "disagree": 0}, "on_each_pair's_order": {"agree": 2, "disagree": 0, "too_close_to_tell": 1}}, "HSE06 against r²SCAN": {"on_each_member's_sign": {"agree": 3, "disagree": 0}, "on_each_pair's_order": {"agree": 2, "disagree": 0, "too_close_to_tell": 1}, "mean_difference": -0.0433, "mean_absolute_difference_as_percent_of_the_mean_size": 1.3, "mean_absolute_difference_in_changes_between_members_as_percent_of_their_mean_size": 4.2}, "PBEsol against r²SCAN": {"on_each_member's_sign": {"agree": 3, "disagree": 0}, "on_each_pair's_order": {"agree": 2, "disagree": 0, "too_close_to_tell": 1}, "mean_difference": 0.00667, "mean_absolute_difference_as_percent_of_the_mean_size": 0.6, "mean_absolute_difference_in_changes_between_members_as_percent_of_their_mean_size": 12.5}}}, {"quantity": "shift from the substrate's own line, of a surface atom that the species has changed, in eV", "methods_and_checks": ["Plane-wave PAW DFT in VASP 6.6.1, as the difference of total energies with and without a core hole, corrected on a surface for the hole's periodic images. Each functional takes the same structure, which r²SCAN+rVV10 in our DFT code relaxed, mostly from a learned potential's proposal. Each element's binding energies are tied to one measured line, so the functionals' agreement on their size shows little, and it's their changes between members that test them. The runs have a frozen core, and on our test molecules r²SCAN's 2p shifts of Al, Si, P and S were on average 6 to 7% larger than all-electron PySCF's, by up to 0.6 eV, and some metals' were off by as large a share or more. A small shift whose initial- and final-state parts nearly cancel can be off by a larger one. A member with unlike atoms of an element gives the sort that its note names. Unless the quantity names an element, that atom can be of another element from one member to the next, as the one that binds comes first. Outside metals each face has its own zero, its vacuum level, so a change of binding energy between faces includes that of their potentials, and spectra wouldn't show it as it stands. Members can differ in their site and coverage, and their own records have the known errors."], "members": [{"member": "hydroxylated monoclinic HfO₂(-111), with 2.3 terminal OH and 2.3 bridging OH per nm²", "note": "4f7/2 of surface Hf bonded to 6 O, and to F of the species; its own record has a doubt; its sort is unchecked against measurements", "r²SCAN": 0.27, "HSE06": 0.3, "PBEsol": 0.25}, {"member": "hydroxylated monoclinic HfO₂(001), with 7.6 bridging OH per nm²", "note": "4f7/2 of surface Hf bonded to 6 O, and to F of the species; its sort is unchecked against measurements", "r²SCAN": 0.46, "HSE06": 0.51, "PBEsol": 0.42}, {"member": "amorphous HfO₂ with 6.7 OH per nm²", "note": "4f7/2 of surface Hf bonded to 5 O, and to 2 F of the species; its sort is unchecked against measurements", "r²SCAN": 0.7, "HSE06": 0.76, "PBEsol": 0.64}], "agreement": {"margin": 0.1, "all methods": {"on_each_member's_sign": {"agree": 3, "disagree": 0}, "on_each_pair's_order": {"agree": 3, "disagree": 0}}, "HSE06 against r²SCAN": {"on_each_member's_sign": {"agree": 3, "disagree": 0}, "on_each_pair's_order": {"agree": 3, "disagree": 0}, "mean_difference": 0.0467, "mean_absolute_difference_as_percent_of_the_mean_size": 9.8, "mean_absolute_difference_in_changes_between_members_as_percent_of_their_mean_size": 7.0}, "PBEsol against r²SCAN": {"on_each_member's_sign": {"agree": 3, "disagree": 0}, "on_each_pair's_order": {"agree": 3, "disagree": 0}, "mean_difference": -0.04, "mean_absolute_difference_as_percent_of_the_mean_size": 8.4, "mean_absolute_difference_in_changes_between_members_as_percent_of_their_mean_size": 9.3}}}]}